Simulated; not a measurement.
{"formula": "TiCoAl2", "space_group": "Cmcm", "property": "electric field gradients and quadrupole couplings", "method": {"name": "r²SCAN", "program": "dft", "known_error": "In our tests on 74 crystals, 83 quadrupole couplings of various elements lay typically 10% from the measured ones, and within 25% four times in five, though small ones can be far off."}, "notes": ["The gradients are for atoms at rest. Vzz is the tensor's principal value of largest size. A coupling is the size of eQVzz/h, for the isotope's tabulated quadrupole moment Q (Stone, IAEA, INDC(NDS)-0833, 2021).", "The remaining notes are on the crystal's structure and ground state.", "r²SCAN puts the magnetic metals Cr, Fe and Co too low in energy beside many of their compounds, so one that has been made can seem unstable, most of all where that element is among its competing phases."], "caution": "Some of these results are doubtful; see the notes after them.", "values": {"sites": {"Ti": {"Vzz_1e21_V_per_m2": -4.29, "asymmetry": 0.25, "isotope": "49Ti", "quadrupole_coupling_size_MHz": 25.6, "highest_NQR_line_MHz": 5.46}, "Co": {"Vzz_1e21_V_per_m2": -2.25, "asymmetry": 0.63, "isotope": "59Co", "quadrupole_coupling_size_MHz": 22.9, "highest_NQR_line_MHz": 4.7}, "Al": {"Vzz_1e21_V_per_m2": 1.72, "asymmetry": 0.09, "Vzz_axis": "at 60° to its shortest bond (to Co)", "isotope": "27Al", "quadrupole_coupling_size_MHz": 6.11, "highest_NQR_line_MHz": 1.83}}}, "structure": {"cell": {"a": 3.976, "b": 9.02, "c": 6.36}, "sites": [["Ti", "4c", 0, 0.0664, 0.25], ["Co", "4c", 0, 0.8056, 0.25], ["Al", "8f", 0, 0.3546, 0.0463]], "relaxed_in": "r²SCAN", "starting_structure": "a calculated one from the Alexandria database"}, "ground_state": {"method": "r²SCAN", "program": "dft", "energy_above_hull_meV_per_atom": 103, "magnetic_order": "none"}, "notes_on_the_results": {"notes": ["Among the atoms of Al, Vzz lies along 2 different directions.", "By Löwdin's projections, Al's p orbital along the axis of Vzz holds 0.79 electrons, and the two across it 0.86 each on average. These counts move charge from anions to cations, so they compare only between sites with like neighbours, and to about 0.03 electron. In our tests an imbalance of under 0.2 electron followed the gradient poorly.", "At Ti and Co, a coarser mesh of k-points may change the gradient by up to a quarter, or by 0.04 × 10²¹ V/m² where it is small.", "The remaining notes are on the crystal's structure and ground state.", "Another structure of this formula, one from Alexandria in space group P4/mmm, lies 52 meV per atom below the crystal."]}, "run_times": {"this_property": ["r²SCAN single point with electric field gradients, 2 runs (8 atoms): 12 s (1,728 k-points) and 15 s (3,402 k-points) on 16 vCPUs (Intel Xeon).", "r²SCAN single point (8 atoms, 800 k-points): 24 s on 4 vCPUs (Intel Xeon).", "Together these used 8.8 vCPU-minutes."]}}